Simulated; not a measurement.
{"formula": "Sr2Fe3O3S2", "space_group": "Pbam", "property": "a calculation that gave no result", "of": {"calculation": "the dielectric response"}, "method": {"name": "the dielectric response, for the crystal as relaxed in r²SCAN", "program": "dft"}, "notes": ["Perturbation theory here doesn't take r²SCAN with spin. So this calculation moves atoms for the vibrations and the Born charges, and takes the electronic permittivity from HSE06, or failing that from PBEsol. It also repeats the whole in PBEsol, for comparison.", "The remaining notes are on the crystal's structure and ground state.", "r²SCAN can choose the wrong magnetic order, or give one to a crystal that really has none.", "r²SCAN puts the magnetic metals Cr, Fe and Co too low in energy beside many of their compounds, so this crystal's energy above the hull may be too high."], "caution": "The crystal's structure or ground state is in some doubt; see the notes after the results.", "structure": {"cell": {"a": 7.653, "b": 9.904, "c": 3.922}, "sites": [["Sr", "4g", 0.0909, 0.3417, 0], ["Fe", "2a", 0, 0, 0], ["Fe", "4h", 0.2469, 0.5851, 0.5], ["O", "2d", 0, 0.5, 0.5], ["O", "4g", 0.2325, 0.091, 0], ["S", "4h", 0.1008, 0.8404, 0.5]], "relaxed_in": "r²SCAN", "starting_structure": "a calculated one from the Open Quantum Materials Database"}, "ground_state": {"method": "r²SCAN", "program": "dft", "energy_above_hull_meV_per_atom": 74, "magnetic_order": "antiferromagnetic"}, "notes_on_the_results": {"notes": ["It was stopped before it finished.", "The remaining notes are on the crystal's structure and ground state.", "In its magnetic order, a distortion shifts atoms by up to 0.08 Å, which is averaged out in the structure that is given.", "Without a U, the gap in r²SCAN of a compound with moments on an open d shell can be several times too narrow."]}, "run_times": {"this_calculation": ["r²SCAN finite-difference Γ-point phonons with their ground state, unfinished (40 atoms, 45 k-points, spin-polarised): 5.0 h on 16 vCPUs (AMD EPYC)."]}}